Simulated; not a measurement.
{"material": "amorphous Y₀.₉Ta₀.₁O₁.₆ on monolayer MoSe₂", "family": "amorphous insulators on monolayer channels", "design": {"channel": "MoSe2", "host": "Y", "guest": "Ta", "share": 0.1, "nitrogen": 0}, "what": "one cell of amorphous Y₀.₉Ta₀.₁O₁.₆", "formula": "Ta4Y34O61", "method": "Quenched from the melt with the learned potential PET-MAD, which also gave the vibrations, and relaxed with its cell in r²SCAN (our DFT code). The gap with vibrations is from one snapshot, so its difference from the gap at rest is noisy. A gap is at Γ. It passes over one filled level for every 20 anions, and up to as many empty ones that are spread over fewer than ten atoms. The optical permittivity is from r²SCAN in VASP.", "check_against_measurements": {"summary": "This method failed its check, against 20 barriers for holes by photoemission on MoS₂ and WS₂ of one or more layers. A change of insulator was 1.31 eV off (root mean square), where 0.5 was allowed and predicting no change gives 1.28. The values were 1.0 eV off, and the worst, one each of TiO₂ and ZnO, 2.5 eV. Three changes of channel on silica were 0.95 eV off, against 0.57. Six conduction edges by internal photoemission were from 0.4 eV too low to 1.4 eV too high. These figures are from before hydrogen was tethered to the anions in the melt. The channel's gap, which the barrier for electrons subtracts, is unchecked, as are the density, the permittivity and the bonds.", "properties": {}}, "caveats": ["By our own rule, a cell is partly crystallised if its cations' strongest Bragg peak is over half a perfect crystal's. Glassy ones have 0.15 to 0.4 of it, and some lie between.", "The hybrid's gaps of these glasses can miss those of real films by about 2 eV either way. Silica's is 9.9 eV against a measured 8.9 (Afanas'ev and Stesmans, 2000)."], "quench_ps": 13.8, "partly_crystallised": true, "density_g_cm3": 5.28, "optical_permittivity_zz": 3.776, "gap_ev": {"r2scan": 4.089, "hse06": 5.086, "dielectric_dependent_pbe0": 5.957, "dielectric_dependent_pbe0_with_vibrations": 5.752}, "cations": {"Ta": {"anions_around": 5.5, "median_bond_angstrom": 1.979}, "Y": {"anions_around": 6.382, "median_bond_angstrom": 2.288}}, "largest_force_left_ev_angstrom": 0.023, "structure_from_learned_potential": {"lattice_angstrom": [[11.414, 0.0, 0.0], [0.0, 11.414, 0.0], [0.0, 0.0, 11.414]], "sites_fractional": [["O", 0.2648, 0.755, 0.0054], ["Y", 0.1722, 0.4064, 0.3992], ["Y", 0.1346, 0.8906, 0.9531], ["Y", 0.2786, 0.9481, 0.3699], ["O", 0.8585, 0.5327, 0.6892], ["O", 0.8227, 0.8494, 0.1933], ["O", 0.2269, 0.2765, 0.5456], ["Y", 0.4351, 0.8043, 0.1001], ["Y", 0.8243, 0.3864, 0.8071], ["Y", 0.5697, 0.8081, 0.836], ["O", 0.7972, 0.2847, 0.6447], ["O", 0.0856, 0.8529, 0.3998], ["Y", 0.483, 0.332, 0.8384], ["Y", 0.3311, 0.5992, 0.8992], ["O", 0.7746, 0.1089, 0.9563], ["O", 0.9746, 0.7932, 0.8715], ["O", 0.5784, 0.8728, 0.201], ["O", 0.468, 0.1741, 0.9459], ["Y", 0.078, 0.4362, 0.9796], ["O", 0.0132, 0.0445, 0.9396], ["Y", 0.7052, 0.9929, 0.1042], ["Ta", 0.6568, 0.2822, 0.5653], ["O", 0.5176, 0.6804, 0.9663], ["O", 0.0017, 0.2922, 0.4417], ["O", 0.1025, 0.507, 0.5747], ["Y", 0.9275, 0.9057, 0.5599], ["O", 0.46, 0.9848, 0.7293], ["Y", 0.0843, 0.132, 0.5004], ["O", 0.2492, 0.0225, 0.5437], ["Y", 0.9836, 0.9436, 0.2611], ["O", 0.7768, 0.9357, 0.6802], ["O", 0.3883, 0.0947, 0.2626], ["Y", 0.7461, 0.6583, 0.5583], ["O", 0.3765, 0.4705, 0.7374], ["O", 0.5393, 0.2369, 0.6742], ["O", 0.6481, 0.1229, 0.2501], ["O", 0.452, 0.6255, 0.2072], ["Y", 0.2919, 0.8638, 0.6638], ["O", 0.3053, 0.2046, 0.7791], ["O", 0.89, 0.3963, 0.9824], ["O", 0.0454, 0.3237, 0.7939], ["Y", 0.9092, 0.4406, 0.508], ["Y", 0.6268, 0.9359, 0.5683], ["O", 0.4727, 0.0034, 0.4576], ["O", 0.0513, 0.832, 0.1164], ["O", 0.5666, 0.4183, 0.1929], ["Ta", 0.3833, 0.6656, 0.3586], ["O", 0.0157, 0.0553, 0.6688], ["O", 0.2308, 0.5239, 0.0653], ["Ta", 0.3878, 0.0471, 0.888], ["O", 0.2265, 0.594, 0.3252], ["O", 0.9257, 0.042, 0.4265], ["Y", 0.1052, 0.6812, 0.4712], ["O", 0.11, 0.2525, 0.0315], ["O", 0.328, 0.7603, 0.4903], ["O", 0.611, 0.4574, 0.5766], ["O", 0.0076, 0.5258, 0.3612], ["O", 0.1301, 0.7714, 0.6486], ["O", 0.3916, 0.5124, 0.4399], ["Y", 0.3745, 0.4433, 0.1627], ["O", 0.2374, 0.9769, 0.8097], ["O", 0.6054, 0.7411, 0.6564], ["O", 0.7642, 0.5711, 0.3826], ["O", 0.738, 0.3414, 0.422], ["O", 0.2582, 0.3254, 0.2516], ["Y", 0.8798, 0.7439, 0.0437], ["Y", 0.6917, 0.7485, 0.2872], ["Y", 0.3729, 0.1596, 0.6021], ["Y", 0.879, 0.4977, 0.2174], ["O", 0.4333, 0.4481, 0.9822], ["Y", 0.2273, 0.1637, 0.1569], ["Y", 0.826, 0.1861, 0.3383], ["O", 0.9978, 0.59, 0.0936], ["Y", 0.4637, 0.5963, 0.6181], ["O", 0.1476, 0.5469, 0.8312], ["Y", 0.8553, 0.9763, 0.8469], ["O", 0.1425, 0.0673, 0.2958], ["Y", 0.5917, 0.4669, 0.3729], ["O", 0.8827, 0.3133, 0.2105], ["O", 0.5464, 0.6699, 0.4203], ["Y", 0.6125, 0.5196, 0.0325], ["O", 0.6507, 0.4226, 0.8711], ["O", 0.7439, 0.8336, 0.4589], ["O", 0.9295, 0.7096, 0.5595], ["O", 0.3911, 0.7216, 0.7537], ["O", 0.2774, 0.0327, 0.0189], ["O", 0.4862, 0.9318, 0.9592], ["Y", 0.1138, 0.1438, 0.8151], ["O", 0.7382, 0.8555, 0.947], ["O", 0.6691, 0.1245, 0.491], ["O", 0.3133, 0.7976, 0.2563], ["Y", 0.9146, 0.2068, 0.0504], ["Y", 0.1959, 0.4011, 0.7], ["Ta", 0.5221, 0.1251, 0.3525], ["O", 0.7479, 0.6214, 0.1309], ["Y", 0.1618, 0.6763, 0.1555], ["O", 0.4975, 0.2673, 0.4327], ["O", 0.8718, 0.0774, 0.1825], ["Y", 0.0141, 0.6546, 0.7379]]}, "structure_after_r2scan": {"lattice_angstrom": [[11.401, -0.055, -0.138], [-0.055, 11.361, -0.323], [-0.138, -0.323, 11.477]], "sites_fractional": [["O", 0.2642, 0.7554, 0.007], ["Y", 0.1688, 0.4097, 0.3886], ["Y", 0.1353, 0.888, 0.9512], ["Y", 0.277, 0.9496, 0.3762], ["O", 0.8571, 0.5375, 0.685], ["O", 0.8233, 0.8447, 0.1973], ["O", 0.2231, 0.2879, 0.5244], ["Y", 0.4319, 0.8142, 0.1093], ["Y", 0.8214, 0.3963, 0.8059], ["Y", 0.5695, 0.8038, 0.843], ["O", 0.7896, 0.2785, 0.6543], ["O", 0.0883, 0.8544, 0.3981], ["Y", 0.4728, 0.3342, 0.8285], ["Y", 0.3307, 0.602, 0.8983], ["O", 0.7719, 0.096, 0.9623], ["O", 0.9743, 0.7886, 0.8722], ["O", 0.5795, 0.8767, 0.2191], ["O", 0.4402, 0.1831, 0.9417], ["Y", 0.08, 0.4318, 0.9732], ["O", 0.0178, 0.0426, 0.9326], ["Y", 0.7056, 0.9846, 0.1066], ["Ta", 0.6545, 0.2797, 0.5659], ["O", 0.5121, 0.685, 0.9727], ["O", 0.9946, 0.2932, 0.437], ["O", 0.0994, 0.5145, 0.5703], ["Y", 0.921, 0.9136, 0.5564], ["O", 0.4731, 0.9655, 0.758], ["Y", 0.0814, 0.1374, 0.4981], ["O", 0.2493, 0.0295, 0.5513], ["Y", 0.9852, 0.9434, 0.261], ["O", 0.7793, 0.9421, 0.6821], ["O", 0.3872, 0.0836, 0.269], ["Y", 0.7456, 0.6627, 0.5595], ["O", 0.3755, 0.4752, 0.7317], ["O", 0.5368, 0.2299, 0.67], ["O", 0.649, 0.1222, 0.2478], ["O", 0.4483, 0.6292, 0.2034], ["Y", 0.2988, 0.87, 0.6666], ["O", 0.2889, 0.2384, 0.7513], ["O", 0.891, 0.3891, 0.9827], ["O", 0.0435, 0.3265, 0.7906], ["Y", 0.909, 0.4505, 0.4972], ["Y", 0.6218, 0.9356, 0.5783], ["O", 0.4689, 0.9999, 0.465], ["O", 0.0529, 0.8347, 0.1116], ["O", 0.5642, 0.4219, 0.1896], ["Ta", 0.3856, 0.6653, 0.3578], ["O", 0.0226, 0.0595, 0.6613], ["O", 0.2308, 0.5248, 0.0625], ["Ta", 0.3998, 0.0306, 0.9084], ["O", 0.2256, 0.5963, 0.323], ["O", 0.9229, 0.0431, 0.4234], ["Y", 0.1083, 0.6868, 0.4723], ["O", 0.1169, 0.2469, 0.024], ["O", 0.3306, 0.7598, 0.4947], ["O", 0.6048, 0.4532, 0.5782], ["O", 0.0069, 0.5274, 0.3547], ["O", 0.1384, 0.7748, 0.6549], ["O", 0.3928, 0.5099, 0.4296], ["Y", 0.3719, 0.4416, 0.156], ["O", 0.249, 0.988, 0.8216], ["O", 0.6052, 0.7413, 0.6601], ["O", 0.7644, 0.5659, 0.3836], ["O", 0.7372, 0.3372, 0.4283], ["O", 0.2589, 0.3242, 0.2439], ["Y", 0.8819, 0.7387, 0.0437], ["Y", 0.6919, 0.7459, 0.2893], ["Y", 0.3652, 0.1806, 0.5838], ["Y", 0.8788, 0.4961, 0.2071], ["O", 0.4284, 0.4494, 0.9766], ["Y", 0.2289, 0.1546, 0.1593], ["Y", 0.829, 0.1878, 0.3348], ["O", 0.999, 0.5888, 0.0921], ["Y", 0.4602, 0.5965, 0.6159], ["O", 0.1459, 0.5485, 0.8306], ["Y", 0.8556, 0.9636, 0.8532], ["O", 0.1431, 0.071, 0.3006], ["Y", 0.5916, 0.4588, 0.3736], ["O", 0.8807, 0.312, 0.2089], ["O", 0.5488, 0.6665, 0.422], ["Y", 0.6047, 0.5234, 0.0337], ["O", 0.6466, 0.427, 0.8692], ["O", 0.7397, 0.8343, 0.4653], ["O", 0.9316, 0.715, 0.5584], ["O", 0.3906, 0.7237, 0.7569], ["O", 0.2954, 0.0053, 0.0394], ["O", 0.5148, 0.9396, 0.986], ["Y", 0.1179, 0.1497, 0.8136], ["O", 0.7423, 0.8428, 0.9487], ["O", 0.668, 0.1174, 0.4877], ["O", 0.3144, 0.7981, 0.2622], ["Y", 0.9149, 0.2019, 0.048], ["Y", 0.1913, 0.4035, 0.6943], ["Ta", 0.5291, 0.1096, 0.3545], ["O", 0.749, 0.6204, 0.1301], ["Y", 0.1642, 0.6797, 0.1546], ["O", 0.4993, 0.2583, 0.4293], ["O", 0.8782, 0.0743, 0.1788], ["Y", 0.0188, 0.6552, 0.7313]]}, "run_times": ["r²SCAN and HSE06 on the channel in our DFT code, 2 runs (3 to 12 atoms): 10 to 58 s each on 16 vCPUs (AMD EPYC).", "melt, quench and vibrations of the glass with PET-MAD, 6 runs (99 atoms): 1,136 to 1,350 s each on 4 vCPUs (AMD EPYC, Intel Xeon).", "r²SCAN relaxation of the glass in our DFT code, 6 runs (99 atoms): 85 to 481 s each on 16 vCPUs (AMD EPYC, Intel Xeon).", "levels of the glass in our DFT code, once with HSE06 and twice with dielectric-dependent PBE0, 6 runs (99 atoms): 173 to 335 s each on 16 vCPUs (AMD EPYC).", "melt and quench of the film with PET-MAD, 16 runs (126 atoms): 772 to 1,404 s each on 4 vCPUs (AMD EPYC, Intel Xeon).", "relaxation of the sheet on the film with PET-MAD and D3, 16 runs (162 atoms): 324 to 1,175 s each on 4 vCPUs (AMD EPYC, Intel Xeon).", "r²SCAN+rVV10 relaxation of the stack in our DFT code, 16 runs (162 atoms): 83 to 150 s each on 16 vCPUs (AMD EPYC)."]}